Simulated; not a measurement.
{"formula": "K2CdZnAs2", "space_group": "Ibam", "property": "refractive index and optical absorption", "method": {"name": "r²SCAN+rVV10 by independent particles, moved to HSE06's gap, without excitons, local fields, phonons or spin–orbit coupling", "program": "dft", "known_error": "In our tests on 54 crystals with direct gaps over 1.2 eV, it missed the refractive index measured below the gap by 3% on average, while Abbe numbers were about a quarter too high, and absorption near the edge was often only half the measured."}, "notes": ["The onsets share the error of HSE06's gap. In our tests on 150 semiconductors to which it gave 1 to 4 eV, HSE06 missed the measured gap by 0.3 eV on average, and was up to about 1 eV too narrow in ionic ones."], "caution": "Some of these results are doubtful; see the notes after them.", "structure": {"cell": {"a": 6.263, "b": 15.532, "c": 6.245}, "sites": [["K", "8j", 0.2435, 0.1747, 0], ["Cd", "4a", 0, 0, 0.25], ["Zn", "4b", 0.5, 0, 0.25], ["As", "8j", 0.2287, 0.4011, 0]], "relaxed_in": "r²SCAN+rVV10", "starting_structure": "a calculated one from the Alexandria database"}, "values": {"refractive_index_at_long_wavelengths": 2.91, "electronic_permittivity": 8.46, "refractive_index_at_589_nm": 3.36, "refractive_index_at_589_nm_by_polarisation": {"along a": 3.43, "along b": 3.23, "along c": 3.41}, "birefringence_at_long_wavelengths": 0.245, "birefringence_at_589_nm": 0.209, "abbe_number": null, "onset_of_direct_absorption_at_1_per_μm_eV": 1.32, "onset_above_band_gap_eV": 0.25, "onset_of_direct_absorption_at_10_per_μm_eV": 2.5, "direct_absorption_at_589_nm_per_μm": 5.8, "efficiency_of_an_ideal_solar_cell_0.5_μm_thick_by_direct_absorption_percent": 24.6}, "ground_state": {"method": "r²SCAN+rVV10", "program": "dft", "energy_above_hull_meV_per_atom": 23, "magnetic_order": "none"}, "notes_on_the_results": {"notes": ["Every transition is moved up by 0.40 eV, which makes the least direct gap 1.10 eV, as in HSE06. The band gap in HSE06 is 1.08 eV, and without phonons nothing is absorbed between the two.", "The transition across r²SCAN+rVV10's least direct gap, at Γ, is forbidden or nearly so: its Kane energy 2|p|²/m is under 0.01 eV. The first transition at that point whose mean Kane energy is 1 eV or more lies 0.18 eV higher.", "Some polarisation reaches 1 per μm at 1.29 eV, and at 1.91 eV all of them do, a spread of 0.62 eV. By axis, it is first reached at 1.32 eV along a, 1.91 eV along b and 1.29 eV along c.", "Up to 8 eV, the mean ε₂, smoothed by 0.1 eV, has peaks of 14 at 3.6 eV and 13 at 4.4 eV.", "Light of 589 nm lies above the direct gap, so the index there is the real part of a complex one, which we haven't tested and which can change fast with the wavelength. The mean index rises by 0.3285 from 656 to 486 nm, for an Abbe number of 7.2, which doesn't count, since the crystal absorbs at or near those wavelengths.", "Sunlight (AM1.5G) offers 44.7 mA/cm² above the band gap of 1.08 eV, of which a film 500 nm thick on a mirror, with no reflection at its front, absorbs 34.4. With only the radiative loss of a perfect absorber with that gap, a film's efficiency would be 24.6%.", "Spin–orbit coupling, which is left out, narrows the band gap by 0.06 eV, and may move the onsets by as much.", "The remaining notes are on the crystal's structure and ground state.", "At its size, the gap in r²SCAN+rVV10 is typically 20 to 40% too narrow, by our tests, and can be under half the real one."]}, "run_times": {"this_property": ["HSE06 single point (12 atoms, 64 k-points): 30 s on 16 vCPUs (Intel Xeon).", "r²SCAN+rVV10 single point with independent-particle optics (12 atoms, 120 k-points, 60-point k-mesh for the optics, 136 bands, k·p interpolation between the k-points): 2.0 min on 4 vCPUs (Intel Xeon).", "r²SCAN+rVV10 single point with independent-particle optics (12 atoms, 120 k-points, 1 k-point for the optics, 19 empty bands): 51 s on 4 vCPUs (Intel Xeon).", "Together these used 20 vCPU-minutes."]}}